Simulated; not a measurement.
{"formula": "K2AuSb", "space_group": "Cmcm", "property": "barrier to an ion's migration", "of": {"ion": "K", "charge": 1, "mechanism": "vacancy", "path": "the easiest"}, "method": {"name": "r²SCAN+rVV10 in a supercell, on paths from nudged elastic bands in the learned potential PET-MAD", "program": "The DFT code, with UPET 0.3.1 and ASE 3.30 for the paths", "known_error": "For vacancies of singly charged cations in eleven crystals in our tests, plain r²SCAN missed measured barriers by 0.1 eV on average, and at worst by 0.3 eV."}, "notes": ["The barrier is the least energy, above the lowest form of one isolated vacancy, at which the hops that were found join into an endless path. The energy to make the vacancy, its binding to other defects, and zero-point motion are left out.", "The supercell has 64 atoms and repeats every 13.0 Å, with the crystal's lattice held. The vacancy is made by removing K⁺, against a uniform background charge, so no polaron goes with it.", "The potential's own figures, the neighbours at the saddle and the size corrections come from structures that the learned potential PET-MAD relaxed and DFT didn't. The potential was trained on r²SCAN, and has no notion of charge.", "Each energy has its own size correction, for the strain between the defect and its periodic copies, which the potential finds in a cell of 320 atoms.", "The search follows a limited number of forms and hops, and can miss a lower path.", "Fixed settings of the search for hops, unless a run says otherwise: BFGS relaxes the defect's forms to 0.015 eV/Å or for 150 steps, whichever comes first. Each hop is first relaxed halfway along, in up to 5 of the roomiest ways past the atoms in between. Only hops that may bear on a barrier, and a few more, get a band, by one of those ways. Another way gets one only if its middle lies below that band's top, so a lower way can be missed. A band starts with 5 to 9 images between its ends, and has springs of 1 eV/Å² and the improved tangent. FIRE moves it to 0.3 eV/Å or for 25 steps, and then, with its top image climbing and looser limits for the others, to 0.04 eV/Å or for 80 steps. A band that passes a resting place is split there. A top image that hasn't settled is then moved on its own, by BFGS. A hop is given up if its ends relax to other places, if over 0.12 eV/Å is left on its top image, or if an atom jumps over 2.2 Å between images. In a larger cell BFGS relaxes each form and saddle to 0.01 eV/Å or for 110 steps, with a saddle kept from moving along its unstable mode, or along its band if none is found. It counts as lost there if its fastest atom's distance to one of its 4 nearest neighbours changes by over 0.3 Å. Any band still running 120 minutes into the search is stopped, and so is any relaxation at 180 minutes.", "Fixed settings of the denser bands in PET-MAD: up to 12 hops that still have no saddle, and may decide the easiest path or the barrier that was asked for, get such bands from two starts, and keep the lower. Those have 7 to 35 images between their ends, whatever number the run has set, and springs of 5 eV/Å². FIRE moves them whole for up to 250 steps, and only then do their top images climb, by BFGS. They are given up 220 minutes into the search, and in this potential the search's other two limits on time are 180 minutes longer than usual.", "Fixed settings of DFT's correction of a hop: it takes up to 10 quasi-Newton steps, which start from the potential's force constants and move no atom over 0.2 Å. They end once the next is predicted to change the energy by under 0.02 eV, or 0.06 after the last that is allowed, and that change is added. A saddle whose first forces reach 0.15 eV/Å (rms) is also tested by a step off it, if any step is left.", "The values leave out spin–orbit coupling.", "The remaining notes are on the crystal's structure and ground state.", "Without spin–orbit coupling, a narrow gap in r²SCAN+rVV10 of a compound of Sb, Te, Hg or Tl can be too wide as well as too narrow."], "caution": "Some of these results are doubtful; see the notes after them.", "structure": {"cell": {"a": 10.383, "b": 7.841, "c": 6.458}, "sites": [["K", "8g", 0.1701, 0.3329, 0.25], ["Au", "4a", 0, 0, 0], ["Sb", "4c", 0, 0.7308, 0.25]], "relaxed_in": "r²SCAN+rVV10", "starting_structure": "a calculated one from the Materials Project"}, "values": {"barrier_eV": 0.23, "path_crosses_the_crystal": "along c", "hops_calculated_in_DFT": [{"between": "two K sites", "length_Å": 4.16, "direction": "in the bc plane", "saddle_above_the_lowest_form_eV": 0.23}, {"between": "two K sites", "length_Å": 3.86, "saddle_above_the_lowest_form_eV": 0.24}, {"between": "two K sites", "length_Å": 4.26, "direction": "in the ab plane", "saddle_above_the_lowest_form_eV": 0.24}], "neighbours_of_the_moving_ion": {"at_the_limiting_saddle": "1 Au at 3.25 Å, 4 Sb at 3.45 to 3.98 Å and 2 K at 3.46 Å", "nearest_other_atom_there": "K at 4.23 Å", "nearest_Au_there_had_they_not_moved": "2.96 Å", "nearest_Au_when_it_is_on_its_lattice_site": "4 at 3.54 to 4.01 Å"}, "size_correction_in_the_barrier_eV": -0.02, "by_the_learned_potential_alone": {"barrier_eV": 0.24, "energies_along_the_limiting_hop_without_size_correction_eV": [0.0, 0.07, 0.17, 0.24, 0.26, 0.23, 0.16, 0.06, 0.0], "limiting_hop_bows_by_Å": 0.5}}, "ground_state": {"method": "r²SCAN+rVV10", "program": "dft", "energy_above_hull_meV_per_atom": 0, "magnetic_order": "none"}, "notes_on_the_results": {"notes": ["For the lowest vacancy, the limiting saddle and the other saddles, DFT's energy is that of a structure which the potential relaxed and DFT didn't, since DFT's forces on it were already small.", "On the potential's vacancy and saddle, r²SCAN+rVV10 found forces of 0.04 eV/Å (rms), for which the change from relaxing, under 0.02 eV, was only estimated.", "Of 5 candidate hops, the potential has a finished band for 4. With no correction for the cell's size, it has the limiting hop's top at 0.26 eV. The lowest hop that this calculation left to the potential is one of 5.46 Å, with its top at 1.80 eV. Those with no finished band include one of 3.53 Å along a, whose roughly relaxed middle lies at 0.10 eV.", "By the potential alone, on structures that it relaxed and with its size corrections, joining hops into one network in the bc plane takes 0.02 eV more than its own easiest path.", "Joining hops into one network in all three directions takes 0.24 eV, by a calculation that rests partly on structures which only the potential PET-OMat relaxed.", "To the potential this lattice is squeezed, with a mean pressure of 0.5 GPa, which can shift its own values.", "In the supercell the potential has 0.26 eV for the saddle that limits its own easiest path, and on the same structures, with no atom moved, a second potential, PET-OMat, has 0.25 eV."]}, "run_times": {"this_property": ["The learned potential PET-MAD, relaxations and nudged elastic bands for a vacancy's hops, then single points of the smaller cell in PET-OMat (63 atoms, at least 4 paths, minima and saddles relaxed again with 319 atoms): 3.5 min on 16 vCPUs (AMD EPYC).", "The learned potential PET-MAD, finite-difference Hessian to precondition DFT's steps, 4 runs (63 atoms): 36 to 49 s each on 4 vCPUs (AMD EPYC), summing to 2.8 min.", "r²SCAN+rVV10 single point, 4 runs (63 atoms, 1 k-point, charged cell): 14 to 17 s each on 16 vCPUs (AMD EPYC), summing to 63 s.", "Together these used 84 vCPU-minutes."]}}